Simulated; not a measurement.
{"formula": "CdBr2", "space_group": "P6_3mc", "property": "Raman spectrum", "method": {"name": "harmonic modes at Γ, from force constants by displacements in r²SCAN+rVV10, and Born charges and Raman tensors by perturbation theory in r²SCAN, with Placzek's formula for a powder's areas at 532 nm and 300 K, off resonance", "program": "The DFT code, with our own scripts for the modes, their symmetries and their areas", "known_error": "In our tests on 40 insulators, half of 110 measured Raman lines were met within 1.4%, and nine in ten within 7%; the line of largest area was the one that is measured strongest in 8 of 10 crystals (whose spectra we took from memory), and no efficiency was set against a measured one."}, "notes": ["Strongest means of largest area. Widths aren't calculated, and a narrow line may stand taller.", "Only a few kinds of bond are examined in naming a mode's motion, so it may also stretch others.", "Polar modes are given at their transverse frequencies, with only the Raman area that is scattered within about 15 cm⁻¹ of those. Their longitudinal and oblique waves scatter at other frequencies, and are left out of the lines, the total and the shares.", "Stability away from Γ wasn't calculated.", "The remaining notes are on the crystal's structure and ground state.", "The gap of a halide in r²SCAN+rVV10 is typically 25 to 35% too narrow, by our tests."], "caution": "Some of these results are doubtful; see the notes after them.", "structure": {"cell": {"a": 3.98, "c": 12.567}, "sites": [["Cd", "2b", "1/3", "2/3", 0], ["Br", "2a", 0, 0, 0.1246], ["Br", "2b", "1/3", "2/3", 0.3753]], "relaxed_in": "r²SCAN+rVV10", "starting_structure": "a calculated one from the Materials Project"}, "values": {"lines_allowed_by_symmetry": 7, "strongest_line_cm-1": 149, "strongest_line_percent_of_area": 76, "strongest_line_efficiency_1e-9_per_cm_per_sr": 590, "total_efficiency_1e-9_per_cm_per_sr": 770, "lines": [{"frequency_cm-1": 19, "symmetry": "E2", "area_percent_of_strongest": null, "kinetic_energy_and_motion": "Br 56%, Cd 44%"}, {"frequency_cm-1": 78, "symmetry": "E2", "area_percent_of_strongest": 31, "kinetic_energy_and_motion": "Br 100%"}, {"frequency_cm-1": 82, "symmetry": "E1", "area_percent_of_strongest": "<1", "kinetic_energy_and_motion": "Br 100%"}, {"frequency_cm-1": 113, "symmetry": "E1", "area_percent_of_strongest": "<1", "kinetic_energy_and_motion": "Cd 59%, Br 41%; stretches Cd–Br"}, {"frequency_cm-1": 115, "symmetry": "E2", "area_percent_of_strongest": "<1", "kinetic_energy_and_motion": "Cd 56%, Br 44%; stretches Cd–Br"}, {"frequency_cm-1": 149, "symmetry": "A1", "area_percent_of_strongest": 100, "kinetic_energy_and_motion": "Br 100%"}, {"frequency_cm-1": 164, "symmetry": "A1", "area_percent_of_strongest": "<1", "kinetic_energy_and_motion": "Cd 59%, Br 41%; stretches Cd–Br"}], "optical_modes_by_where_symmetry_allows_them": {"Raman": "3E2", "Raman and infrared": "2A1 + 2E1", "neither Raman nor infrared": "3B1"}, "mean_electronic_permittivity": 3.85}, "ground_state": {"method": "r²SCAN+rVV10", "program": "dft", "energy_above_hull_meV_per_atom": 0, "magnetic_order": "none"}, "notes_on_the_results": {"notes": ["Its lines under 50 cm⁻¹ aren't counted among the strongest, in the shares or in the efficiencies. They lie close to the laser's own line, and their areas go nearly as the inverse square of an unsure frequency. As calculated, and in percent of the strongest line above 50 cm⁻¹, the area is 12 at 19 cm⁻¹.", "In the vibration at 149 cm⁻¹, with the largest move of an atom taken as 0.1 Å, the first-order changes of length include +0.06 Å for Cd–Br (2.78 Å long).", "For the three strongest lines above 50 cm⁻¹, the sites with at least 15% of the kinetic energy are: Br1 (51%) and Br2 (49%) in the A1 line at 149 cm⁻¹; Br2 (50%) and Br1 (50%) in the E2 line at 78 cm⁻¹; Cd (56%), Br2 (23%) and Br1 (21%) in the E2 line at 115 cm⁻¹. An element's sites are numbered in the structure's order.", "The lowest frequency is too near zero to tell whether the crystal would distort, since for such a vibration a real one under 20 cm⁻¹ can't be told from an imaginary one."]}, "run_times": {"this_property": ["r²SCAN+rVV10 finite-difference Γ-point phonons with their ground state (6 atoms, 72 k-points): 12 s on 16 vCPUs (Intel Xeon).", "r²SCAN DFPT permittivity and Born charges with their ground state (6 atoms, 72 k-points, further k-points of its own for the field's response): 31 s on 4 vCPUs (Intel Xeon).", "r²SCAN DFPT Raman tensors and χ⁽²⁾ with their ground state (6 atoms, 32 k-points, 243-point k-mesh for the density and further k-points of its own for the field's response): 73 s on 16 vCPUs (Intel Xeon).", "Together these used 25 vCPU-minutes."]}}